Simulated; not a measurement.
{"material": "amorphous Si₇₉Y₂₁ oxide", "family": "silicate glasses and oxynitrides", "design": {"base": "Si", "second": "Y", "second_percent": 21, "third": null, "third_percent": 0, "fourth": null, "fourth_percent": 0, "nitrogen": 0}, "nominal_atomic_percent": {"O": 65.46, "Si": 27.29, "Y": 7.25}, "method": "One cell of this glass, which learned potentials quenched from the melt and DFT then relaxed. One cell's values scatter about the glass's. Springs kept the hot anions from pairing. So fast a quench leaves more disorder than a real glass has, and the composition may really crystallise or unmix. VASP then calculated the cells in r²SCAN+rVV10 at one k-point, without spin. A cell counts as relaxed if no force is over 0.15 eV/Å. A learned potential proposes how the ions follow a strain or a field, and directions in which it slides are pinned. That can leave one cell's modulus a fifth too high. The moduli are Voigt's averages, an upper bound. Neighbours are counted within 1.32 times the cation's usual distance to its three nearest anions, and their means are over the cations. The mean bond length averages each kind of bond's median. The formation energy is from the elements' crystals and molecules, whose runs had their own cutoff and k-meshes, with no correction. The electrons' responses are plain r²SCAN's. The spectrum is of independent electrons on a finer mesh, with the empty bands raised by HSE06's shift. Tauc's line is fitted where α is 30,000 to 200,000 per cm, and no gap is given where it ends well below the cells' lowest transitions. The index is at 633 nm, from ε∞ in a finite field, with that spectrum's dispersion.", "check_against_measurements": {"summary": "Against measurements on dense films and bulk glasses of oxides and oxynitrides, this method's mean error, and its root-mean-square error in a change, were: density 1% low and 5% (45 cases); Young's modulus 18% low and 21% (29 cases); index 1% high and 3% (34 cases); dielectric constant κ 3% low and 37% (76 cases); Tauc gap 13% low and 23% (31 cases, and 1 with no value). Over amorphous materials of all sorts, they were 1% high and 2% for 50 bond lengths, and 1% high and 13% for 53 coordination numbers. No formation energy or thermal conductivity was compared.", "properties": {"density": {"bar": "met", "least_change_taken_as_resolved": "12%"}, "Young's modulus": {"bar": "missed, with an error in a change of 21% (23% among films), against a bar of 11% and 64% for predicting no change", "least_change_taken_as_resolved": "26%"}, "refractive index": {"bar": "missed, with an error in a change of 4.1% among films, against a bar of 3.5% and 19% for predicting no change", "least_change_taken_as_resolved": "7%"}, "dielectric constant κ": {"bar": "missed, with an error in a change of 37% (45% among films), against a bar of 15% and 90% for predicting no change", "least_change_taken_as_resolved": "57%"}, "Tauc gap": {"bar": "missed, with an error in a change of 23%, against a bar of 9% and 39% for predicting no change", "least_change_taken_as_resolved": "26%"}, "mean bond length": {"bar": "missed, with an error in a change of 2.7% among films, against a bar of 2% and 22% for predicting no change", "least_change_taken_as_resolved": "4%"}, "mean coordination number": {"bar": "missed, with an error in a change of 13% (15% among films), against a bar of 10% and 69% for predicting no change", "least_change_taken_as_resolved": "17%"}}}, "atoms_in_the_cell": {"O": 66, "Si": 27, "Y": 8}, "density_g_per_cm3": 2.863, "youngs_modulus_gpa": 76.792, "mean_coordination": 4.543, "mean_bond_length_angstrom": 1.862, "formation_energy_ev_per_atom": -3.138, "bulk_modulus_gpa": 59.028, "shear_modulus_gpa": 29.923, "failures": [], "structure_from_the_learned_potential": {"cubic_cell_side_angstrom": 11.39, "positions_angstrom": {"O": [[9.282, 1.126, 1.013], [10.199, 7.392, 2.305], [2.983, 6.53, 6.536], [0.334, 2.959, 0.293], [7.796, 8.993, 4.575], [0.419, 3.15, 9.032], [6.746, 7.368, 6.326], [9.762, 9.851, 2.508], [6.266, 0.332, 7.638], [7.639, 6.491, 8.742], [4.718, 1.244, 9.915], [6.822, 1.22, 11.316], [9.762, 9.455, 9.223], [1.914, 9.387, 7.111], [0.08, 5.125, 1.787], [8.281, 10.265, 11.357], [6.027, 10.631, 5.232], [4.238, 8.559, 7.767], [1.36, 3.187, 6.52], [3.925, 10.961, 6.586], [4.664, 11.377, 0.936], [10.474, 5.429, 4.107], [2.954, 6.711, 9.202], [9.368, 7.191, 5.875], [6.643, 7.237, 2.537], [8.437, 7.797, 11.198], [9.83, 0.158, 7.431], [5.12, 6.099, 7.936], [4.553, 2.579, 0.774], [10.839, 9.303, 6.715], [2.346, 5.485, 4.192], [5.421, 9.588, 2.748], [10.488, 1.766, 5.258], [0.661, 0.283, 2.648], [1.34, 5.099, 10.537], [3.942, 4.799, 10.771], [3.775, 3.254, 4.143], [3.203, 10.613, 9.092], [4.557, 0.916, 3.283], [0.947, 7.578, 5.348], [3.342, 7.998, 4.341], [2.917, 10.6, 2.645], [8.549, 0.207, 5.188], [10.697, 9.02, 0.202], [4.078, 4.801, 2.014], [8.743, 0.86, 9.743], [1.54, 3.112, 2.629], [2.781, 4.193, 8.521], [2.515, 1.626, 8.346], [5.005, 5.654, 4.209], [8.327, 9.36, 7.092], [2.341, 0.952, 10.946], [5.268, 1.717, 5.646], [7.557, 11.075, 2.961], [9.62, 4.601, 6.469], [1.077, 10.141, 4.73], [10.135, 4.763, 10.466], [7.04, 4.728, 6.837], [0.916, 8.999, 2.323], [7.953, 5.515, 4.491], [8.125, 3.747, 8.913], [6.317, 2.95, 3.429], [8.816, 5.276, 1.733], [8.386, 2.309, 6.879], [6.312, 4.614, 0.491], [10.463, 2.885, 2.809]], "Si": [[2.425, 6.92, 5.062], [5.371, 0.258, 6.345], [3.792, 6.994, 7.847], [9.39, 1.161, 6.24], [0.172, 3.503, 1.809], [1.732, 3.035, 8.05], [4.533, 10.868, 2.509], [7.448, 10.643, 4.482], [10.784, 8.826, 1.818], [8.371, 3.923, 7.33], [1.384, 10.305, 3.151], [9.301, 5.685, 5.249], [10.152, 5.788, 2.442], [3.771, 4.804, 3.641], [0.844, 9.09, 5.954], [8.406, 0.541, 11.255], [5.086, 2.255, 4.121], [3.107, 0.77, 9.571], [4.754, 4.248, 0.635], [2.742, 5.208, 9.775], [6.67, 6.166, 7.541], [0.124, 4.009, 10.388], [3.332, 9.902, 7.649], [9.305, 9.069, 10.73], [9.724, 9.949, 7.686], [8.125, 8.2, 6.011], [5.217, 1.247, 0.089]], "Y": [[0.42, 3.475, 4.695], [5.465, 7.801, 4.24], [2.346, 1.374, 1.592], [7.07, 1.764, 8.931], [8.202, 5.544, 10.665], [7.63, 8.98, 1.912], [6.854, 5.011, 2.775], [9.78, 0.728, 2.996]]}}, "structure_relaxed_by_dft": {"cubic_cell_side_angstrom": 11.357, "positions_angstrom": {"O": [[9.249, 1.169, 1.013], [10.123, 7.393, 2.32], [3.036, 6.516, 6.506], [0.168, 3.002, 0.203], [7.764, 8.971, 4.551], [0.362, 3.209, 8.918], [6.713, 7.354, 6.297], [9.758, 9.859, 2.542], [6.251, 0.321, 7.624], [7.652, 6.512, 8.687], [4.677, 1.251, 9.907], [6.799, 1.216, 11.298], [9.74, 9.446, 9.206], [1.908, 9.313, 7.158], [0.095, 5.147, 1.765], [8.275, 10.26, 11.341], [5.98, 10.601, 5.209], [4.257, 8.548, 7.785], [1.386, 3.117, 6.444], [3.887, 10.934, 6.609], [4.658, 11.315, 0.944], [10.455, 5.424, 4.091], [2.948, 6.689, 9.177], [9.342, 7.191, 5.863], [6.642, 7.163, 2.503], [8.399, 7.795, 11.178], [9.817, 0.174, 7.399], [5.125, 6.075, 7.952], [4.552, 2.561, 0.809], [10.799, 9.267, 6.706], [2.331, 5.429, 4.191], [5.441, 9.501, 2.734], [10.438, 1.775, 5.214], [0.708, 0.292, 2.711], [1.359, 5.059, 10.501], [3.958, 4.722, 10.678], [3.743, 3.188, 4.042], [3.174, 10.579, 9.127], [4.568, 0.877, 3.268], [0.953, 7.523, 5.372], [3.335, 7.941, 4.289], [2.943, 10.517, 2.685], [8.496, 0.212, 5.175], [10.668, 9.008, 0.227], [4.013, 4.805, 1.965], [8.694, 0.887, 9.7], [1.54, 3.122, 2.513], [2.763, 4.176, 8.445], [2.445, 1.61, 8.386], [4.997, 5.573, 4.178], [8.288, 9.357, 7.074], [2.339, 0.964, 11.009], [5.217, 1.711, 5.644], [7.516, 11.051, 2.928], [9.601, 4.607, 6.461], [1.116, 10.088, 4.771], [10.116, 4.922, 10.318], [7.018, 4.72, 6.811], [0.919, 8.961, 2.357], [7.933, 5.517, 4.481], [8.084, 3.753, 8.9], [6.329, 2.908, 3.439], [8.812, 5.233, 1.708], [8.355, 2.317, 6.853], [6.292, 4.59, 0.493], [10.443, 2.903, 2.777]], "Si": [[2.427, 6.878, 5.044], [5.336, 0.249, 6.342], [3.807, 6.983, 7.838], [9.351, 1.168, 6.211], [0.15, 3.516, 1.728], [1.705, 3.017, 7.993], [4.55, 10.782, 2.512], [7.401, 10.621, 4.452], [10.755, 8.814, 1.844], [8.35, 3.924, 7.315], [1.406, 10.256, 3.193], [9.287, 5.685, 5.237], [10.128, 5.783, 2.431], [3.744, 4.761, 3.596], [0.85, 9.035, 5.984], [8.386, 0.565, 11.22], [5.079, 2.22, 4.107], [3.062, 0.769, 9.608], [4.732, 4.227, 0.62], [2.743, 5.173, 9.716], [6.659, 6.159, 7.513], [0.078, 4.061, 10.284], [3.317, 9.871, 7.683], [9.284, 9.062, 10.71], [9.692, 9.936, 7.67], [8.093, 8.194, 5.993], [5.201, 1.229, 0.106]], "Y": [[0.431, 3.45, 4.636], [5.461, 7.72, 4.201], [2.441, 1.363, 1.698], [7.009, 1.783, 8.904], [8.163, 5.56, 10.624], [7.623, 8.921, 1.904], [6.874, 4.95, 2.755], [9.761, 0.749, 2.989]]}}, "run_times": ["melt and quench on the learned potential PET-MAD-S 1.6 (with VASP's single points, to correct its pressure), 6 runs (96 to 104 atoms): 4,162 to 8,891 s each on 4 vCPUs (AMD EPYC, Intel Xeon).", "r²SCAN+rVV10 relaxation in VASP, 6 runs (96 to 104 atoms): 223 to 886 s each on 16 vCPUs (AMD EPYC, Intel Xeon).", "r²SCAN response to a field in VASP, 4 runs (96 to 101 atoms): 1,343 to 1,960 s each on 16 vCPUs (AMD EPYC, Intel Xeon).", "r²SCAN+rVV10 force constants in VASP, 4 runs (96 to 101 atoms): 424 to 695 s each on 16 vCPUs (AMD EPYC, Intel Xeon).", "r²SCAN+rVV10 elastic constants in VASP, 6 runs (96 to 104 atoms): 780 to 1,371 s each on 16 vCPUs (AMD EPYC).", "HSE06 levels in VASP, 4 runs (96 to 101 atoms): 181 to 249 s each on 16 vCPUs (AMD EPYC).", "r²SCAN optical spectrum in VASP, 4 runs (96 to 101 atoms): 385 to 689 s each on 16 vCPUs (AMD EPYC, Intel Xeon).", "r²SCAN response to a field in VASP (again, by damped steps, as the Born charges had missed their sum rule) (96 atoms): 3,001 s on 16 vCPUs (AMD EPYC)."]}